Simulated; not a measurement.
{"formula": "Er3Au3Sb4", "space_group": "I-43d", "property": "Bader charges", "method": {"name": "r²SCAN, with Bader's analysis of the density", "program": "our DFT code", "known_error": "In our tests on ten compounds of lanthanides with 4f in the core, our DFT code's charge on the lanthanide was 0.03 to 0.08 e higher than VASP's, and no other element's differed by more."}, "notes": ["A Bader charge is not an oxidation state: in a salt it's usually smaller, and in an alloy it also counts how the atoms share the space.", "Our own script averages the atoms' charges, and gives any maximum of the density on a bond between two like atoms of a non-metal or metalloid to those atoms.", "The values leave out spin–orbit coupling.", "The remaining notes are on the crystal's structure and ground state.", "Er is calculated as trivalent, with its 4f electrons held in the core, so their moment and levels are left out. Its PAW file is pslibrary's, regenerated with an added f projector that was set by agreement with VASP.", "With spin–orbit coupling a gap in r²SCAN is usually too narrow, so it needn't be nearer the real one than the gap without.", "The ground state's values with spin–orbit coupling are our DFT code's without it, plus the changes that VASP finds in r²SCAN, since our DFT code can't add it with our PAW files that hold 4f electrons in the core."], "caution": "The crystal's structure or ground state is in some doubt; see the notes after the results.", "values": {"mean_charges_e": {"Er": 1.73, "Au": -1.21, "Sb": -0.4}, "mean_basin_volumes_Å3": {"Er": 16.5, "Au": 24.8, "Sb": 28.4}}, "structure": {"cell": {"a": 9.832}, "sites": [["Er", "12a", 0.375, 0, 0.25], ["Au", "12b", 0.875, 0, 0.25], ["Sb", "16c", 0.0881, 0.0881, 0.0881]], "relaxed_in": "r²SCAN", "starting_structure": "a calculated one from the Materials Project"}, "ground_state": {"method": "r²SCAN", "program": "our DFT code", "energy_above_hull_meV_per_atom": 0, "magnetic_order_without_4f_moments": "none"}, "notes_on_the_results": {"notes": ["The remaining notes are on the crystal's structure and ground state.", "The ground state's band edges weren't searched for again with spin–orbit coupling, so its gap with that may be too wide.", "Without spin–orbit coupling, a narrow gap in r²SCAN of a compound of Sb, Te, Hg or Tl can be too wide as well as too narrow."]}, "run_times": {"this_property": ["Our DFT code, r²SCAN single point with Bader charges (20 atoms, 5×5×5 k-mesh): 60 s on 4 vCPUs (AMD EPYC)."]}}